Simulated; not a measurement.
{"formula": "LiAg5Cl6", "space_group": "C2/m", "property": "electric field gradients and quadrupole couplings", "method": {"name": "r²SCAN", "program": "dft", "known_error": "In our tests on 74 crystals, 83 quadrupole couplings of various elements lay typically 10% from the measured ones, and within 25% four times in five, though small ones can be far off."}, "notes": ["The gradients are for atoms at rest. Vzz is the tensor's principal value of largest size. A coupling is the size of eQVzz/h, for the isotope's tabulated quadrupole moment Q (Stone, IAEA, INDC(NDS)-0833, 2021). A site's number counts its element's sites in the structure's order.", "The remaining notes are on the crystal's structure and ground state.", "r²SCAN puts Cu's and Ag's filled d levels too high, so such a compound's gap is typically 1 to 2 eV too narrow, and can close."], "values": {"sites": {"Li": {"Vzz_1e21_V_per_m2": -0.021, "asymmetry": 0.28, "isotope": "7Li", "quadrupole_coupling_size_MHz": 0.02, "highest_NQR_line_MHz": 0.01}, "Ag1": {"Vzz_1e21_V_per_m2": 3.28, "asymmetry": 0.39}, "Ag2": {"Vzz_1e21_V_per_m2": 1.07, "asymmetry": 0.44}, "Ag3": {"Vzz_1e21_V_per_m2": -1.54, "asymmetry": 0.2}, "Cl1": {"Vzz_1e21_V_per_m2": -2.48, "asymmetry": 0.4, "Vzz_axis": "along its bonds to Ag and Li", "isotope": "35Cl", "quadrupole_coupling_size_MHz": 4.9, "highest_NQR_line_MHz": 2.52}, "Cl2": {"Vzz_1e21_V_per_m2": -2.4, "asymmetry": 0.26, "Vzz_axis": "along its bonds to Ag and Li", "isotope": "35Cl", "quadrupole_coupling_size_MHz": 4.75, "highest_NQR_line_MHz": 2.4}}}, "structure": {"cell": {"a": 6.746, "b": 11.673, "c": 6.709, "beta": 109.71}, "sites": [["Li", "2a", 0, 0, 0], ["Ag", "2d", 0, 0.5, 0.5], ["Ag", "4g", 0, 0.3333, 0], ["Ag", "4h", 0, 0.1688, 0.5], ["Cl", "4i", 0.2386, 0, 0.7632], ["Cl", "8j", 0.2412, 0.1603, 0.2458]], "relaxed_in": "r²SCAN", "starting_structure": "a calculated one from the Alexandria database"}, "ground_state": {"method": "r²SCAN", "program": "dft", "energy_above_hull_meV_per_atom": 11, "magnetic_order": "none"}, "notes_on_the_results": {"notes": ["By Löwdin's projections, Cl1's p orbital along the axis of Vzz holds 1.91 electrons, and the two across it 1.87 each on average; Cl2's p orbital along the axis of Vzz holds 1.90 electrons, and the two across it 1.86 each on average. These counts move charge from anions to cations, so they compare only between sites with like neighbours, and to about 0.03 electron. In our tests an imbalance of under 0.2 electron followed the gradient poorly."]}, "run_times": {"this_property": ["r²SCAN single point with electric field gradients (12 atoms, 180 k-points): 35 s on 4 vCPUs (Intel Xeon).", "r²SCAN single point (12 atoms, 180 k-points): 51 s on 4 vCPUs (Intel Xeon).", "Together these used 5.7 vCPU-minutes."]}}